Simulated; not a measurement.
{"formula": "LiCuZrSe3", "space_group": "P2_1/m", "property": "Bader charges", "method": {"name": "r²SCAN, with Bader's analysis of the density", "program": "our DFT code", "known_error": "In our tests on over 100 crystals, our DFT code's and VASP's mean charges of an element differed by 0.01 e in the median, and by about 0.3 e at most, in perchlorates, where our DFT code's match a calculation with all the electrons."}, "notes": ["Sites are numbered by element in the order of the structure's list, and are given only where an element's atoms differ by 0.05 e or more.", "A Bader charge is not an oxidation state: in a salt it's usually smaller, and in an alloy it also counts how the atoms share the space.", "Our own script averages the atoms' charges, and gives any maximum of the density on a bond between two like atoms of a non-metal or metalloid to those atoms.", "The remaining notes are on the crystal's structure and ground state.", "r²SCAN puts Cu's and Ag's filled d levels too high, so such a compound's gap is typically 0.6 to 1.1 eV too narrow, and can close."], "structure": {"cell": {"a": 7.521, "b": 3.791, "c": 9.123, "beta": 104.25}, "sites": [["Li", "2e", 0.2352, 0.25, 0.2888], ["Cu", "2e", 0.0844, 0.25, 0.5898], ["Zr", "2e", 0.6865, 0.25, 0.177], ["Se", "2e", 0.0746, 0.25, 0.8498], ["Se", "2e", 0.5815, 0.25, 0.855], ["Se", "2e", 0.7391, 0.25, 0.4738]], "relaxed_in": "r²SCAN", "starting_structure": "a calculated one from the Alexandria database"}, "values": {"mean_charges_e": {"Li": 0.92, "Cu": 0.28, "Zr": 2.01, "Se": -1.07}, "charges_of_unlike_sites_e": {"Se1": -1.02, "Se2": -1.22, "Se3": -0.96}, "mean_basin_volumes_Å3": {"Li": 4.4, "Cu": 13.2, "Zr": 13.3, "Se": 31.7}}, "ground_state": {"method": "r²SCAN", "program": "our DFT code", "energy_above_hull_meV_per_atom": 6, "magnetic_order": "none"}, "run_times": {"this_property": ["Our DFT code, r²SCAN single point with Bader charges (12 atoms, 150 k-points): 64 s on 4 vCPUs (Intel Xeon)."]}}